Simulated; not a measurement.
{"formula": "Ba2P2O7", "space_group": "P1", "property": "Bader charges", "method": {"name": "r²SCAN, with Bader's analysis of the density", "program": "our DFT code", "known_error": "In our tests on over 100 crystals, our DFT code's and VASP's mean charges of an element differed by 0.01 e in the median, and by about 0.3 e at most, in perchlorates, where our DFT code's match a calculation with all the electrons."}, "notes": ["Sites are numbered by element in the order of the structure's list, and are given only where an element's atoms differ by 0.05 e or more.", "A Bader charge is not an oxidation state: in a salt it's usually smaller, and in an alloy it also counts how the atoms share the space.", "Our own script averages the atoms' charges, and gives any maximum of the density on a bond between two like atoms of a non-metal or metalloid to those atoms.", "The remaining notes are on the crystal's structure and ground state.", "The gap in r²SCAN is typically 20 to 30% too narrow, by our tests."], "values": {"mean_charges_e": {"Ba": 1.69, "P": 3.86, "O": -1.59}, "charges_of_unlike_sites_e": {"O1": -1.58, "O2": -1.58, "O3": -1.58, "O4": -1.64, "O5": -1.58, "O6": -1.57, "O7": -1.57}, "mean_basin_volumes_Å3": {"Ba": 24.0, "P": 2.9, "O": 16.3}}, "structure": {"cell": {"a": 4.7, "b": 5.655, "c": 6.744, "alpha": 107.01, "beta": 101.47, "gamma": 88.69}, "sites": [["Ba", "1a", 0, 0, 0], ["Ba", "1a", 0.3112, 0.5883, 0.4224], ["P", "1a", 0.5888, 0.4824, 0.9283], ["P", "1a", 0.7268, 0.1093, 0.4977], ["O", "1a", 0.4238, 0.0293, 0.3662], ["O", "1a", 0.4167, 0.3156, 0.0035], ["O", "1a", 0.4263, 0.6891, 0.8565], ["O", "1a", 0.6922, 0.3106, 0.719], ["O", "1a", 0.8785, 0.8964, 0.5662], ["O", "1a", 0.8897, 0.2551, 0.3979], ["O", "1a", 0.8712, 0.5797, 0.0849]], "relaxed_in": "r²SCAN", "starting_structure": "a calculated one from the Open Quantum Materials Database"}, "ground_state": {"method": "r²SCAN", "program": "our DFT code", "energy_above_hull_meV_per_atom": 66, "magnetic_order": "none"}, "notes_on_the_results": {"notes": ["The remaining notes are on the crystal's structure and ground state.", "The crystal lies 66 meV per atom above another structure of this formula, a measured one (COD 2228584) in space group Pnma."]}, "run_times": {"this_property": ["Our DFT code, r²SCAN single point with Bader charges (11 atoms, 240 k-points): 8 s on 16 vCPUs (AMD EPYC)."]}}